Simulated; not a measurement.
{"formula": "SrCu2Al2", "space_group": "P4/nmm", "property": "Bader charges", "method": {"name": "r²SCAN, with Bader's analysis of the density", "program": "our DFT code", "known_error": "In our tests on over 100 crystals, our DFT code's and VASP's mean charges of an element differed by 0.01 e in the median, and by about 0.3 e at most, in perchlorates, where our DFT code's match a calculation with all the electrons."}, "notes": ["Sites are numbered by element in the order of the structure's list, and are given only where an element's atoms differ by 0.05 e or more.", "A Bader charge is not an oxidation state: in a salt it's usually smaller, and in an alloy it also counts how the atoms share the space.", "Our own script averages the atoms' charges, and gives any maximum of the density on a bond between two like atoms of a non-metal or metalloid to those atoms.", "Electrons between the atoms, as in an electride, count as an atom's unless the density has a maximum there."], "caution": "The crystal's structure or ground state is in some doubt; see the notes after the results.", "values": {"mean_charges_e": {"Sr": 1.35, "Cu": -1.54, "Al": 0.86}, "charges_of_unlike_sites_e": {"Cu1": -1.32, "Cu2": -1.75}, "mean_basin_volumes_Å3": {"Sr": 18.5, "Cu": 24.3, "Al": 14.5}}, "structure": {"origin_choice": 2, "cell": {"a": 4.307, "c": 10.355}, "sites": [["Sr", "2c", 0.25, 0.25, 0.2464], ["Cu", "2a", 0.75, 0.25, 0], ["Cu", "2c", 0.25, 0.25, 0.6307], ["Al", "2b", 0.75, 0.25, 0.5], ["Al", "2c", 0.25, 0.25, 0.8845]], "relaxed_in": "r²SCAN", "starting_structure": "a calculated one from the Alexandria database"}, "ground_state": {"method": "r²SCAN", "program": "our DFT code", "energy_above_hull_meV_per_atom": 83, "magnetic_order": "none"}, "notes_on_the_results": {"notes": ["The remaining notes are on the crystal's structure and ground state.", "Another structure of this formula, one from OQMD in space group I4/mmm, lies 14 meV per atom below the crystal."]}, "run_times": {"this_property": ["Our DFT code, r²SCAN single point with Bader charges (10 atoms, 486 k-points): 50 s on 4 vCPUs (Intel Xeon)."]}}